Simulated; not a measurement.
{"formula": "CsAl(NH2)4", "space_group": "P4/n", "property": "large polarons", "method": {"name": "r²SCAN+rVV10, by Fröhlich's model and Feynman's solution of it, from the band masses, the Born charges and the vibrations at Γ, with the response to a field in r²SCAN", "program": "dft", "known_error": "In our tests on six simple semiconductors and halides, the electrons' coupling lay within 20% of the value that follows from measurements in five (listed by Devreese, arXiv:cond-mat/0004497) and was half of it in CuCl (whose measured phonon we took from memory), and holes, edges of d or f bands and compounds of Pb, Bi or Po weren't tested."}, "notes": ["Masses are in electron masses, at the polar phonons' energy from each band edge, and α is the Fröhlich coupling. The model leaves out short-range forces, which can trap a carrier whatever its α.", "Here k is in the reciprocal vectors of the cell that is given.", "The remaining notes are on the crystal's structure and ground state.", "The gap in r²SCAN+rVV10 is typically 20 to 30% too narrow, by our tests."], "caution": "Some of these results are doubtful; see the notes after them.", "structure": {"origin_choice": 2, "cell": {"a": 7.392, "c": 5.208}, "sites": [["Cs", "2c", 0.25, 0.25, 0.2486], ["Al", "2a", 0.25, 0.75, 0], ["N", "8g", 0.0763, 0.6696, 0.2284], ["H", "8g", 0.0341, 0.4101, 0.7958], ["H", "8g", 0.0702, 0.7279, 0.4043]], "relaxed_in": "r²SCAN+rVV10", "starting_structure": "a calculated one from the Materials Project"}, "values": {"electron_frohlich_coupling": 3.15, "electron_polaron_binding_meV": 117, "electron_polaron_mass_m_e": 0.79, "hole_frohlich_coupling": 14.0, "hole_polaron_binding_meV": null, "hole_polaron_mass_m_e": null, "mean_longitudinal_polar_phonon_meV": 36}, "ground_state": {"method": "r²SCAN+rVV10", "program": "dft", "energy_above_hull_meV_per_atom": 0, "magnetic_order": "none"}, "notes_on_the_results": {"notes": ["ε∞ is 2.81 and ε₀ is 8.75, and 1/ε∞ − 1/ε₀, as a mean over directions, is 0.237. The longitudinal polar modes that screen most lie between 16 and 92 meV. One mean stands for them only roughly.", "Electrons, at Γ: the conductivity mass is 0.40, and α uses ⟨√m⟩² = 0.41. Summed over the polar modes, α is 3.15, and with a mean phonon of 35 meV the length √(ħ/2mω) is 16.3 Å. The polaron is bound by 117 meV, and its mass is 0.79.", "Holes, at a point near k = (0.45, 0.48, 0.1): the conductivity mass is 7.3, and α uses ⟨√m⟩² = 7.9. Summed over the polar modes, α is 14.05, and with a mean phonon of 36 meV the length √(ħ/2mω) is 3.7 Å. The polaron is bound by 847 meV, and its mass is 5600. The polaron's binding and mass count as no value, since so strongly coupled a carrier may well trap itself and hop, which a large polaron's model doesn't describe."]}, "run_times": {"this_property": ["r²SCAN+rVV10 finite-difference Γ-point phonons with their ground state (28 atoms, 45 k-points): 64 s on 16 vCPUs (AMD EPYC).", "r²SCAN DFPT permittivity and Born charges with their ground state (28 atoms, 45 k-points, further k-points of its own for the field's response): 12 s on 16 vCPUs (AMD EPYC).", "r²SCAN+rVV10 single point with band energies, 2 runs (28 atoms, 45 k-points): 8 s (bands at 49 k-points) and 25 s (bands at 393 k-points) on 16 vCPUs.", "r²SCAN+rVV10 single point with band energies (28 atoms, 45 k-points, bands at 1 k-point): 7 s on 4 vCPUs (AMD EPYC).", "Together these used 30 vCPU-minutes."]}}